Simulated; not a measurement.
{"formula": "CsGaCl4", "space_group": "Pnma", "property": "dielectric response", "method": {"name": "r²SCAN perturbation theory for the field, and r²SCAN+rVV10 finite displacements for the vibrations, at 0 K", "program": "dft", "known_error": "In our tests against measurements, in r²SCAN, electronic permittivities of main-group and closed-shell compounds were typically 4% too high (65 crystals)."}, "notes": ["The indices and the reflectance, at normal incidence, hold well below the gap and above the vibrations, and the polarisability is by Clausius and Mossotti's relation. A single permittivity is a mean over directions, and the single index and the reflectance follow from the mean electronic permittivity. The principal indices are listed lowest first, and the birefringence is their spread.", "Tensors have x along a and y in the plane of a and b, and a Born tensor is that of the atom at its site's listed position, with a row for each direction of the field. An element's sites are numbered in the structure's order.", "The listed frequencies are harmonic, at Γ and transverse, with each degenerate set given once. Stability away from Γ wasn't calculated.", "The remaining notes are on the crystal's structure and ground state.", "The gap of a halide in r²SCAN+rVV10 is typically 25 to 35% too narrow, by our tests."], "caution": "Some of these results are doubtful; see the notes after them.", "structure": {"cell": {"a": 11.607, "b": 7.006, "c": 9.259}, "sites": [["Cs", "4c", 0.1796, 0.25, 0.1707], ["Ga", "4c", 0.0741, 0.25, 0.6927], ["Cl", "4c", 0.2262, 0.25, 0.555], ["Cl", "4c", 0.4136, 0.25, 0.9283], ["Cl", "8d", 0.0835, 0.0002, 0.8334]], "relaxed_in": "r²SCAN+rVV10", "starting_structure": "a measured one from the Crystallography Open Database"}, "values": {"static_permittivity": null, "electronic_permittivity": 2.58, "ionic_permittivity": null, "refractive_index": 1.61, "principal_refractive_indices": [1.603, 1.606, 1.611], "birefringence": 0.008, "reflectance_below_the_gap": 0.054, "electronic_polarisability_Å3_per_formula_unit": 15.5, "static_permittivity_tensor": null, "electronic_permittivity_tensor": [[2.6, 0, 0], [0, 2.58, 0], [0, 0, 2.57]], "born_charges_e": [{"site": "Cs", "mean": 1.34, "tensor": [[1.41, 0, -0.03], [0, 1.29, 0], [-0.03, 0, 1.31]]}, {"site": "Ga", "mean": 2.43, "tensor": [[2.42, 0, 0.11], [0, 2.46, 0], [-0.05, 0, 2.42]]}, {"site": "Cl1", "mean": -0.92, "tensor": [[-1.1, 0, 0.35], [0, -0.67, 0], [0.45, 0, -0.99]]}, {"site": "Cl2", "mean": -0.93, "tensor": [[-1.32, 0, 0.47], [0, -0.6, 0], [0.45, 0, -0.86]]}, {"site": "Cl3", "mean": -0.96, "tensor": [[-0.7, 0, -0.03], [0, -1.24, 0.42], [0.01, 0.38, -0.94]]}], "infrared_active_frequencies_cm-1": [13, 19, 24, 47, 59, 59, 59, 64, 73, 80, 83, 116, 120, 122, 142, 150, 151, 158, 164, 345, 351, 363, 370, 379, 385, 398], "permittivity_that_each_adds": null, "other_optical_frequencies_cm-1": [20, 21, 24, 27, 31, 37, 39, 42, 44, 46, 47, 53, 55, 60, 61, 62, 63, 70, 70, 70, 79, 90, 116, 119, 123, 126, 127, 139, 148, 150, 151, 159, 159, 165, 346, 350, 363, 369, 370, 372, 384, 384, 393], "highest_polar_longitudinal_frequency_cm-1": 405}, "ground_state": {"method": "r²SCAN+rVV10", "program": "dft", "energy_above_hull_meV_per_atom": 0, "magnetic_order": "none"}, "notes_on_the_results": {"notes": ["The static permittivity is too unsure to count as a result. A polar vibration, at 13 cm⁻¹, is too near zero to tell whether the crystal would distort, since for such a vibration a real frequency under 20 cm⁻¹ can't be told from an imaginary one. As calculated, the static permittivity would be 6.67 along a, 19.7 along b and 6.77 along c, with a mean of 11.1. The polar vibrations' mean frequency, weighted by what each adds and taken over inverse squares, is only roughly 15 cm⁻¹.", "The lowest optical vibration's kinetic energy is 72% Cl and 25% Cs, and the highest one's 61% Cl and 39% Ga.", "The structure's symmetry forbids piezoelectricity."]}, "run_times": {"this_property": ["r²SCAN+rVV10 finite-difference Γ-point phonons with their ground state (24 atoms, 18 k-points): 3.4 min on 16 vCPUs (Intel Xeon).", "r²SCAN DFPT permittivity and Born charges with their ground state (24 atoms, 18 k-points, further k-points of its own for the field's response): 39 s on 16 vCPUs (AMD EPYC).", "Together these used 65 vCPU-minutes."]}}